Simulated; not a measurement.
{"material": "amorphous Zn₇₉In₁₂Ga₉ oxide", "family": "amorphous oxide semiconductors", "design": {"base": "Zn", "second": "Ga", "second_percent": 9, "third": "In", "third_percent": 12, "fourth": null, "fourth_percent": 0}, "nominal_atomic_percent": {"Ga": 4.28, "In": 5.7, "O": 52.49, "Zn": 37.53}, "method": "One cell of this glass, which learned potentials quenched from the melt and DFT then relaxed. One cell's values scatter about the glass's. Springs kept the hot anions from pairing. So fast a quench leaves more disorder than a real glass has, and the composition may really crystallise or unmix. VASP then calculated the cells in r²SCAN+rVV10 at one k-point, without spin. A cell counts as relaxed if no force is over 0.15 eV/Å. A learned potential proposes how the ions follow a strain or a field, and directions in which it slides are pinned. That can leave one cell's modulus a fifth too high. The moduli are Voigt's averages, an upper bound. Neighbours are counted within 1.32 times the cation's usual distance to its three nearest anions, and their means are over the cations. The mean bond length averages each kind of bond's median. The formation energy is from the elements' crystals and molecules, whose runs had their own cutoff and k-meshes, with no correction. The electrons' responses are plain r²SCAN's. The spectrum is of independent electrons on a finer mesh, with the empty bands raised by HSE06's shift. Tauc's line is fitted where α is 30,000 to 200,000 per cm, and no gap is given where it ends well below the cells' lowest transitions. The index is at 633 nm, from ε∞ in a finite field, with that spectrum's dispersion.", "check_against_measurements": {"summary": "Against measurements on dense films and bulk glasses of oxides and oxynitrides, this method's mean error, and its root-mean-square error in a change, were: density 1% low and 5% (45 cases); Young's modulus 18% low and 21% (29 cases); index 1% high and 3% (34 cases); dielectric constant κ 3% low and 37% (76 cases); Tauc gap 13% low and 23% (31 cases, and 1 with no value). Over amorphous materials of all sorts, they were 1% high and 2% for 50 bond lengths, and 1% high and 13% for 53 coordination numbers. No formation energy or thermal conductivity was compared.", "properties": {"density": {"bar": "met", "least_change_taken_as_resolved": "12%"}, "Young's modulus": {"bar": "missed, with an error in a change of 21% (23% among films), against a bar of 11% and 64% for predicting no change", "least_change_taken_as_resolved": "26%"}, "refractive index": {"bar": "missed, with an error in a change of 4.1% among films, against a bar of 3.5% and 19% for predicting no change", "least_change_taken_as_resolved": "7%"}, "dielectric constant κ": {"bar": "missed, with an error in a change of 37% (45% among films), against a bar of 15% and 90% for predicting no change", "least_change_taken_as_resolved": "57%"}, "mean bond length": {"bar": "missed, with an error in a change of 2.7% among films, against a bar of 2% and 22% for predicting no change", "least_change_taken_as_resolved": "4%"}, "mean coordination number": {"bar": "missed, with an error in a change of 13% (15% among films), against a bar of 10% and 69% for predicting no change", "least_change_taken_as_resolved": "17%"}}}, "atoms_in_the_cell": {"Ga": 5, "In": 5, "O": 53, "Zn": 38}, "density_g_per_cm3": 5.77, "youngs_modulus_gpa": 101.41, "mean_coordination": 4.292, "mean_bond_length_angstrom": 1.992, "formation_energy_ev_per_atom": -1.63, "bulk_modulus_gpa": 95.582, "shear_modulus_gpa": 38.321, "failures": [], "structure_from_the_learned_potential": {"cubic_cell_side_angstrom": 10.729, "positions_angstrom": {"Ga": [[7.658, 8.945, 9.885], [2.041, 8.709, 0.555], [0.356, 5.9, 7.759], [10.397, 1.242, 6.009], [3.941, 6.72, 1.168]], "In": [[0.948, 6.355, 3.642], [1.853, 0.428, 8.902], [1.096, 5.379, 0.074], [1.137, 8.898, 5.81], [8.955, 3.414, 0.157]], "O": [[6.307, 10.224, 9.822], [7.067, 6.725, 5.824], [1.396, 9.318, 7.96], [5.784, 10.674, 1.778], [0.729, 0.116, 5.043], [5.857, 1.882, 7.284], [0.752, 8.351, 3.809], [2.653, 2.333, 5.924], [5.322, 2.482, 10.281], [7.416, 7.589, 8.708], [6.316, 9.645, 6.498], [6.334, 4.917, 8.272], [4.935, 3.313, 2.827], [9.214, 9.936, 9.435], [5.444, 7.899, 3.437], [1.661, 4.515, 4.191], [9.241, 0.179, 2.176], [7.265, 5.705, 2.742], [8.643, 0.741, 6.532], [3.266, 8.329, 5.477], [9.687, 5.774, 4.418], [4.632, 5.093, 0.224], [0.314, 8.97, 0.945], [8.158, 8.265, 0.801], [4.453, 7.35, 8.051], [8.035, 5.3, 10.688], [4.149, 0.253, 4.221], [7.371, 2.624, 1.425], [10.654, 6.098, 1.693], [9.834, 3.353, 2.182], [10.635, 4.02, 9.8], [1.774, 4.729, 7.746], [10.595, 6.897, 9.312], [3.858, 10.586, 7.566], [8.03, 2.098, 9.513], [2.449, 6.95, 10.7], [4.186, 5.409, 5.681], [0.618, 1.057, 10.52], [7.146, 1.163, 3.976], [2.262, 3.802, 0.848], [3.439, 8.634, 1.728], [2.796, 2.303, 8.874], [9.368, 5.368, 7.25], [9.922, 2.665, 4.963], [3.051, 9.808, 10.148], [0.196, 1.484, 7.779], [1.97, 2.081, 2.892], [8.316, 8.95, 3.959], [3.189, 6.028, 2.72], [5.424, 7.53, 0.274], [1.186, 6.836, 6.375], [7.161, 3.812, 5.356], [9.69, 8.627, 6.533]], "Zn": [[3.116, 6.707, 6.771], [4.465, 9.829, 5.794], [0.475, 3.1, 3.61], [10.307, 8.646, 8.401], [5.845, 3.78, 1.013], [8.593, 1.952, 2.901], [5.818, 0.061, 8.042], [9.105, 0.943, 8.473], [6.231, 7.834, 7.187], [2.556, 4.215, 5.912], [7.12, 1.844, 5.784], [7.024, 6.645, 1.009], [7.165, 7.34, 3.95], [6.596, 1.163, 0.25], [6.39, 4.232, 3.664], [8.168, 9.703, 5.786], [4.87, 9.478, 0.37], [6.434, 3.053, 8.759], [9.075, 4.28, 5.604], [10.152, 9.46, 3.116], [5.361, 1.437, 3.187], [9.874, 7.45, 0.496], [8.163, 5.751, 8.787], [9.138, 5.169, 2.611], [3.329, 8.845, 8.433], [7.408, 10.141, 2.735], [2.398, 1.082, 4.489], [3.063, 3.985, 2.75], [6.016, 5.102, 6.36], [1.015, 3.118, 8.486], [1.385, 2.065, 1.113], [10.019, 10.575, 0.442], [3.899, 1.891, 7.238], [3.626, 3.376, 10.259], [5.293, 6.186, 9.415], [9.056, 6.939, 5.896], [4.106, 6.843, 4.277], [4.436, 9.465, 3.101]]}}, "structure_relaxed_by_dft": {"cubic_cell_side_angstrom": 10.699, "positions_angstrom": {"Ga": [[7.603, 8.932, 9.886], [1.985, 8.694, 0.574], [0.374, 5.89, 7.711], [10.365, 1.223, 5.976], [3.926, 6.741, 1.181]], "In": [[0.97, 6.33, 3.622], [1.866, 0.431, 8.853], [1.103, 5.385, 0.042], [1.134, 8.858, 5.774], [8.936, 3.451, 0.165]], "O": [[6.277, 10.235, 9.816], [7.036, 6.712, 5.799], [1.397, 9.279, 7.915], [5.758, 10.658, 1.778], [0.729, 0.096, 5.012], [5.843, 1.897, 7.269], [0.762, 8.323, 3.779], [2.626, 2.296, 5.9], [5.302, 2.482, 10.269], [7.389, 7.575, 8.692], [6.297, 9.632, 6.493], [6.367, 4.925, 8.293], [4.899, 3.298, 2.852], [9.162, 9.912, 9.401], [5.421, 7.776, 3.298], [1.648, 4.482, 4.196], [9.2, 0.193, 2.162], [7.247, 5.653, 2.728], [8.616, 0.73, 6.526], [3.286, 8.284, 5.428], [9.671, 5.754, 4.396], [4.639, 5.11, 0.252], [0.24, 8.917, 0.949], [8.093, 8.294, 0.858], [4.433, 7.316, 8.029], [8.18, 5.433, 0.009], [4.143, 0.222, 4.23], [7.355, 2.683, 1.444], [10.659, 6.069, 1.687], [9.849, 3.323, 2.144], [10.606, 4.017, 9.751], [1.833, 4.751, 7.754], [10.566, 6.876, 9.264], [3.84, 10.555, 7.586], [8.02, 2.113, 9.517], [2.447, 6.957, 10.643], [4.199, 5.355, 5.672], [0.605, 1.046, 10.455], [7.123, 1.147, 3.962], [2.245, 3.809, 0.833], [3.39, 8.634, 1.747], [2.796, 2.312, 8.837], [9.36, 5.329, 7.213], [9.866, 2.624, 4.897], [3.006, 9.798, 10.136], [0.21, 1.484, 7.739], [1.99, 2.049, 2.845], [8.287, 8.903, 3.936], [3.137, 6.015, 2.714], [5.399, 7.56, 0.25], [1.195, 6.787, 6.292], [7.151, 3.79, 5.36], [9.671, 8.595, 6.508]], "Zn": [[3.114, 6.656, 6.751], [4.431, 9.805, 5.83], [0.495, 3.064, 3.586], [10.272, 8.637, 8.385], [5.781, 3.768, 1.054], [8.585, 1.955, 2.922], [5.81, 0.082, 8.039], [9.094, 0.961, 8.46], [6.203, 7.816, 7.166], [2.549, 4.178, 5.898], [7.097, 1.822, 5.768], [6.956, 6.656, 1.05], [7.143, 7.302, 3.922], [6.6, 1.186, 0.28], [6.381, 4.195, 3.67], [8.143, 9.669, 5.76], [4.816, 9.509, 0.389], [6.418, 3.055, 8.75], [9.068, 4.251, 5.572], [10.11, 9.383, 3.042], [5.326, 1.418, 3.186], [9.758, 7.36, 0.491], [8.203, 5.77, 8.774], [9.129, 5.15, 2.592], [3.305, 8.782, 8.459], [7.39, 10.103, 2.702], [2.388, 1.047, 4.449], [3.035, 3.965, 2.743], [6.027, 5.075, 6.378], [1.014, 3.121, 8.442], [1.345, 2.082, 1.078], [9.967, 10.555, 0.427], [3.896, 1.898, 7.211], [3.613, 3.386, 10.223], [5.317, 6.2, 9.407], [9.024, 6.915, 5.861], [4.115, 6.768, 4.263], [4.413, 9.378, 3.152]]}}, "run_times": ["melt and quench on the learned potential PET-MAD-S 1.6 (with VASP's single points, to correct its pressure), 6 runs (99 to 101 atoms): 3,311 to 4,530 s each on 16 vCPUs (AMD EPYC).", "r²SCAN+rVV10 relaxation in VASP, 6 runs (99 to 101 atoms): 678 to 2,276 s each on 16 vCPUs (AMD EPYC, Intel Xeon).", "r²SCAN response to a field in VASP, 4 runs (99 to 101 atoms): 1,568 to 4,383 s each on 16 vCPUs (AMD EPYC, Intel Xeon).", "r²SCAN+rVV10 force constants in VASP, 4 runs (99 to 101 atoms): 1,332 to 3,797 s each on 16 vCPUs (AMD EPYC, Intel Xeon).", "r²SCAN+rVV10 elastic constants in VASP, 6 runs (99 to 101 atoms): 3,014 to 4,995 s each on 16 vCPUs (AMD EPYC).", "HSE06 levels in VASP, 4 runs (99 to 101 atoms): 209 to 443 s each on 16 vCPUs (AMD EPYC, Intel Xeon).", "r²SCAN optical spectrum in VASP, 4 runs (99 to 101 atoms): 1,200 to 2,685 s each on 16 vCPUs (AMD EPYC, Intel Xeon).", "r²SCAN response to a field in VASP (again, by damped steps, as the Born charges had missed their sum rule) (99 atoms): 4,948 s on 16 vCPUs (AMD EPYC)."]}